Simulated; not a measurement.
{"formula": "ZrGa3", "space_group": "Pm-3m", "property": "Bader charges", "method": {"name": "r²SCAN, with Bader's analysis of the density", "program": "our DFT code", "known_error": "In our tests on over 100 crystals, our DFT code's and VASP's mean charges of an element differed by 0.01 e in the median, and by about 0.3 e at most, in perchlorates, where our DFT code's match a calculation with all the electrons."}, "notes": ["A Bader charge is not an oxidation state: in a salt it's usually smaller, and in an alloy it also counts how the atoms share the space.", "Our own script averages the atoms' charges, and gives any maximum of the density on a bond between two like atoms of a non-metal or metalloid to those atoms.", "Electrons between the atoms, as in an electride, count as an atom's unless the density has a maximum there."], "caution": "The crystal's structure or ground state is in some doubt; see the notes after the results.", "structure": {"cell": {"a": 4.09}, "sites": [["Zr", "1a", 0, 0, 0], ["Ga", "3c", 0, 0.5, 0.5]], "relaxed_in": "r²SCAN", "starting_structure": "a calculated one from the Alexandria database"}, "values": {"mean_charges_e": {"Zr": 1.31, "Ga": -0.44}, "mean_basin_volumes_Å3": {"Zr": 14.9, "Ga": 17.9}}, "ground_state": {"method": "r²SCAN", "program": "our DFT code", "energy_above_hull_meV_per_atom": 40, "magnetic_order": "none"}, "notes_on_the_results": {"notes": ["The remaining notes are on the crystal's structure and ground state.", "The crystal lies 40 meV per atom above another structure of this formula, one from the Materials Project in space group I4/mmm."]}, "run_times": {"this_property": ["Our DFT code, r²SCAN single point with Bader charges (4 atoms, 3,456 k-points): 17 s on 4 vCPUs (Intel Xeon)."]}}